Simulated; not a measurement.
{"step": "CH3* → CH2* + H*", "covered_by": "CH3*, 8 in the cell, or 8.2 a nm²", "face": "CsCl-type RuSi(110)", "about": "Part of a network of reactions for the thermal atomic layer deposition of RuSi on itself. The slab was cut from the crystal at rev-vdW-DF2's lattice (a = 2.931 Å), and is 6.3 Å thick, with its lowest 50% of atoms held and Ru and Si outermost. In rev-vdW-DF2 it had the lowest surface energy of 8 endings of 5 low-index faces that aren't polar, each in its smallest cell, at chemical potentials midway between those of the film's equilibria with its two neighbouring solids. In rev-vdW-DF2's tests of this slab with Cl, CO and an adatom, a finer k-mesh than the energies' moved an energy of adsorption by up to 0.03 eV (1.5%), a wider cell (where the site was the same) by 0.02 eV (1.1%), and more held layers by 0.04 eV (2.2%), where the percentages are of those energies' mean size. The film is taken to be this form of the crystal, though it may grow in another, or be amorphous.", "method": "Plane-wave PAW DFT in our DFT code. rev-vdW-DF2 made the structures and vibrations, from starts that learned potentials proposed, and r²SCAN+rVV10, optB88-vdW and RPBE are single points on those structures. optB88-vdW is close kin to rev-vdW-DF2, so their agreement shows little. RPBE has no dispersion, so it binds large fragments too weakly, to the slab and to each other. A star marks what is adsorbed. Energies are electronic, with no zero-point energy unless they say so. PET-MAD ran with D3 dispersion. The slab is Ru32Si32, with its lowest 32 atoms held, in a cell of 0.97 nm² by 22.5 Å, with a dipole correction. Its k-mesh is 2×2 shifted for structures and 3×3 for energies, which are extrapolated from a Gaussian smearing of 0.2 eV. Each energy had a search for lower electronic states. rev-vdW-DF2's also tested for a magnet, and the other methods have spin only where it found one. In a bond or a structure the slab's atoms are marked (s) and the layer's (l), and z is from the slab's highest atom under the layer alone. Atoms count as bonded within 1.22 times the sum of their covalent radii plus 0.1 Å, and hollows of different stacking aren't told apart. Wavenumbers are with the slab held still, so by the reduced mass the stretch of a bond to one of its atoms is too low, by up to about half where that atom is much the lighter. The layer is held still too, so the stretch of a heavy atom's bond to one of its light atoms can be several times too low. The layer's copies are spectators, and whatever the equation names is added to them. Every structure has that same count, which stay whole on the slab but are arranged anew, and its energy is taken against the layer alone, as its own search arranged it, which needn't be the lowest way. What is added can squeeze the spectators into the rest of a small cell, which can cost more than on a wide face at this coverage. Only a metal atom that is added, bare or in a complex, may bond to spectators, and not if one of its ligands is their like. Any other bond to one counts as another species, and so as another step. Whether such a layer would form, or last at a process's temperature, isn't tested here. Each reactant and product is at its lowest found, in a cell of its own with the whole layer.", "the_layer_alone_in_rev-vdW-DF2": {"copies_by_their_bonds": {"C to 1 Ru": 4, "C to 1 Si": 4}, "it_rebuilds_the_face": "It moves atoms of the slab by up to about 0.8 Å."}, "search": "The learned potential PET-MAD began 18 scans and 40 guesses with the bonds half made, tried tops in 64 further arrangements of the spectators, and refined the lowest. DFT tried 3 of its lowest paths, and a lower one may exist. Moves between sites, of the spectators too, are taken to be faster than the step.", "known_errors": ["Against 15 barriers of small molecules on Ru, Rh, Ir and NiAl, derived from measurements (three are those of functionals that match molecular beams, one of them RPBE), the mean absolute error was 0.41 eV (46% of the mean size) in rev-vdW-DF2, 0.50 (55%) in r²SCAN+rVV10, 0.35 (39%) in optB88-vdW and 0.16 (18%) in RPBE. On average rev-vdW-DF2 put the 7 from the gas 0.56 eV (77%) too low, the 5 splittings on the surface 0.29 eV (31%) too low and the 3 recombinations 0.28 eV (22%) too high. In rev-vdW-DF2, 29 differences between them of over 0.2 eV (0.87 on average) were 58% off, and 86% had the right sign. So rev-vdW-DF2 missed our pass mark (0.2 eV and 25%, with differences under 50% off and 85% right in sign). RPBE met it. Trends between faces are barely tested. No measured case had a halogen, a precursor or a large ligand, or was on Mo or a silicide.", "That check is of clean faces. Among spectators only two values were checked, water's binding among O on Ru and CO's barrier to burning among O on Rh (with 0.44 of a layer, against the measured 0.5), and the mean absolute error was 0.18 eV (20% of the mean size) in rev-vdW-DF2, 0.33 (37%) in r²SCAN+rVV10, 0.18 (21%) in optB88-vdW and 0.27 (30%) in RPBE. These are too few for a pass.", "A lower arrangement may exist. A fragment that is no step's reactant has seldom had such a start.", "Of 161 random states and tops on covered faces, a search twice as long from another seed found one lower by over 0.1 eV for 29 (18%), by 1.12 eV at most, and only a higher one for 25. It found one for 1 of the 2 that had none.", "In 14 random cases with no spin in the narrower cells, VASP's r²SCAN+rVV10 gave the saddles' heights over their two ends within 0.008 eV of this program's on average (1.0% of their mean size), and 0.04 eV at worst."], "outcome": "The top is a saddle that was converged on DFT's forces, with a negative curvature along its mode. DFT relaxations from its two sides gave the structures before and after it. Those could stop at 0.05 eV/Å, so either may be a shelf and no true minimum.", "top_above_the_reactants_eV": {"covered": {"rev-vdW-DF2": 0.34, "r²SCAN+rVV10": 0.32, "optB88-vdW": 0.41, "RPBE": 0.46, "range": "0.14 eV, 37% of their mean size (0.09 eV without RPBE)"}, "clean": {"rev-vdW-DF2": 0.7, "r²SCAN+rVV10": 0.63, "optB88-vdW": 0.82, "RPBE": 0.94}}, "top_above_the_products_eV": {"covered": {"rev-vdW-DF2": 0.48, "r²SCAN+rVV10": 0.33, "optB88-vdW": 0.48, "RPBE": 0.46, "range": "0.15 eV, 34% of their mean size (0.15 eV without RPBE)"}, "clean": {"rev-vdW-DF2": 0.28, "r²SCAN+rVV10": 0.28, "optB88-vdW": 0.31, "RPBE": 0.23}}, "reaction_energy_eV": {"covered": {"rev-vdW-DF2": -0.13, "r²SCAN+rVV10": -0.02, "optB88-vdW": -0.06, "RPBE": 0.0, "range": "0.13 eV, of values near zero (0.11 eV without RPBE)", "signs": "too near zero to tell"}, "clean": {"rev-vdW-DF2": 0.42, "r²SCAN+rVV10": 0.35, "optB88-vdW": 0.51, "RPBE": 0.71}}, "rise_of_the_top_from_the_clean_face_eV": {"rev-vdW-DF2": 0.56, "r²SCAN+rVV10": 0.49, "optB88-vdW": 0.45, "RPBE": 0.81, "range": "0.36 eV, 62% of their mean size (0.11 eV without RPBE)", "signs": "agree"}, "rates": {"about": "By transition-state theory, at kT/h over the highest in free energy of the top and the two sides, with no tunnelling, diffusion or count of equivalent paths. Where two fragments meet, a constant is per site, and is to be multiplied by both coverages. The adsorbate's atoms vibrate harmonically on a rigid slab, with imaginary modes and those under 50 cm⁻¹ raised to that, which understates the entropy of what is loosely bound. They leave out the layer's own vibrations and the entropy of its arrangements.", "°C": [200, 300, 400], "forward": {"rev-vdW-DF2_zero_point_change_to_the_top_eV": -0.14, "rev-vdW-DF2_prefactor_over_the_top_at_300_°C_per_s": "4.1e+12", "log10_rate_constant_per_s": {"rev-vdW-DF2": [10.5, 10.9, 11.2], "r²SCAN+rVV10": [10.8, 11.1, 11.4], "optB88-vdW": [9.7, 10.3, 10.6], "RPBE": [9.3, 9.9, 10.3], "range": [1.5, 1.2, 1.1], "range_without_RPBE": [1.1, 0.8, 0.8]}}, "backward": {"rev-vdW-DF2_zero_point_change_to_the_top_eV": -0.02, "rev-vdW-DF2_prefactor_over_the_top_at_300_°C_per_s": "1.0e+13", "log10_rate_constant_per_s": {"rev-vdW-DF2": [8.1, 9.0, 9.6], "r²SCAN+rVV10": [9.6, 10.3, 10.7], "optB88-vdW": [8.1, 9.0, 9.6], "RPBE": [8.3, 9.1, 9.7], "range": [1.5, 1.3, 1.1], "range_without_RPBE": [1.5, 1.3, 1.1]}}}, "in_rev-vdW-DF2": {"apart": {"CH3*": "C to 1 Ru", "CH2*": "C to 2 Ru and 1 Si; H to 1 Ru", "H*": "H to 1 Ru"}, "along_the_path": {"before": {"eV_against_the_top_on_the_structures_mesh": -0.34, "parting_C1–H2_Å": 1.14, "bonded": "C to 1 Ru and 1 Si; H to 1 Ru"}, "top": {"eV_against_the_top_on_the_structures_mesh": 0.0, "parting_C1–H2_Å": 1.59, "bonded": "C to 2 Ru and 1 Si; H to 1 Ru"}, "after": {"eV_against_the_top_on_the_structures_mesh": -0.13, "parting_C1–H2_Å": 2.16, "bonded": "C to 2 Ru and 1 Si; H to 1 Ru (×2)"}}, "at_the_top": {"bonds_to_the_slab_Å": {"C1–Si(s)": [1.89], "C1–Ru(s)": [2.21, 2.49], "H2–Ru(s)": [1.63]}, "own_bonds_Å": {"C1–H3": 1.1, "C1–H4": 1.14}, "bader_charge_e": -0.85, "bader_charges_e": {"C1": -0.87, "H2": -0.02, "H3": 0.04, "H4": -0.01}, "work_function_eV": {"the_layer_alone": 4.51, "with_it": 4.23}, "wavenumbers_cm-1": "638i 253 446 485 568 684 865 1019 1425 2013 2547 2921", "to_the_nearest_spectators_Å": ["H4–H(l) 1.91", "H3–H(l) 2.21", "H3–H(l) 2.27"], "structure_Å": "C1 0.00 0.00 0.52; H2 -0.08 1.56 0.77; H3 0.53 -0.02 1.49; H4 -1.04 -0.32 0.84; Si(s) 0.92 -0.99 -0.80; Ru(s) -0.24 1.72 -0.84; Ru(s) -1.88 -0.63 -0.99; H(l) -1.49 -2.03 1.57; H(l) 2.35 1.22 1.63; H(l) 1.88 -1.83 1.73"}}, "notes_on_the_results": {"doubts": ["CH3*, with the layer, moves an atom of the slab by about 0.94 Å, so it doesn't simply lie on the face as that was cut.", "CH2*, with the layer, moves an atom of the slab by about 0.87 Å, so it doesn't simply lie on the face as that was cut.", "H*, with the layer, moves an atom of the slab by about 0.83 Å, so it doesn't simply lie on the face as that was cut.", "The top, with the layer, moves an atom of the slab by about 0.96 Å, so it doesn't simply lie on the face as that was cut."]}, "run_times": ["a search for a fragment's layers with the learned potential PET-MAD (120 atoms): 3,605 s on 16 vCPUs (AMD EPYC).", "anneals by molecular dynamics, and relaxations with a learned potential, and not DFT (96 atoms): 115 s on one shared H100.", "relaxations with a learned potential, and not DFT (96 atoms): 2 s on one shared H100.", "rev-vdW-DF2 relaxation of a slab in our DFT code, 5 runs (96 atoms): 44 to 189 s each on 16 vCPUs (AMD EPYC, Intel Xeon).", "rev-vdW-DF2 single point on a slab in our DFT code, with a search for lower electronic states, 3 runs (96 to 100 atoms): 24 to 272 s each on 16 vCPUs (AMD EPYC, Intel Xeon).", "a search for a fragment's poses with the learned potential PET-MAD (68 atoms): 98 s on 16 vCPUs (AMD EPYC).", "a search for a step's saddles with the learned potential PET-MAD, 2 runs (68 to 100 atoms): 720 to 1,058 s each on 16 vCPUs (AMD EPYC, Intel Xeon).", "a search for a fragment's poses among spectators with the learned potential PET-MAD (100 atoms): 660 s on 16 vCPUs (Intel Xeon).", "rev-vdW-DF2 search for a saddle and its ends in our DFT code, with the learned potential PET-MAD choosing the steps (100 atoms): 713 s on 16 vCPUs (Intel Xeon).", "r²SCAN+rVV10 single point on a slab in our DFT code, with a search for lower electronic states, 2 runs (96 to 100 atoms): 106 to 293 s each on 16 vCPUs (AMD EPYC, Intel Xeon).", "optB88-vdW single point on a slab in our DFT code, with a search for lower electronic states, 2 runs (96 to 100 atoms): 30 to 43 s each on 16 vCPUs (AMD EPYC).", "RPBE single point on a slab in our DFT code, with a search for lower electronic states, 2 runs (96 to 100 atoms): 25 to 34 s each on 16 vCPUs (AMD EPYC).", "rev-vdW-DF2 force constants of an adsorbate by finite differences in our DFT code (100 atoms): 186 s on 16 vCPUs (AMD EPYC)."]}